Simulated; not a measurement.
{"molecule": "ZnH(vinyl)", "what": "The cross section and rate for the ionisation of hydrido(vinyl)zinc by electrons, with its polarisability, in the gas", "formula": "C2H4Zn", "ligands": {"vinyl": "vinyl"}, "about": "Each species is calculated as one molecule in vacuum, in its lowest form found. Molecules are chosen to fill series, and some have never been made.", "series": ["The ions of MH(vinyl), in the gas", "The ions of Zn(vinyl)X, in the gas", "The ions of ZnHX, in the gas", "The ions of ZnH₂₋ₙ(vinyl)ₙ, in the gas"], "method": {"structure": "The lowest form found of the neutral, a singlet, from starts that the learned potential OrbMol-v2 proposed. It was relaxed in ωB97X-D3(BJ), in PySCF.", "cross_section": "The binary-encounter-Bethe (BEB) model of Kim and Rudd (Phys. Rev. A 50, 3954), a formula with no fitted constant, on the binding and kinetic energies of Hartree–Fock orbitals from PySCF 2.15.1. Those are in def2-TZVP. The level with the largest share (66%) of the orbital that ωB97X-D3(BJ)'s ion lacks is moved to ωB97M-V's vertical ionisation energy, as is any that lies above that, and the others keep Hartree–Fock's energies, which are often too deep. The rates depend strongly on those levels, so they're rougher than the peak. It's the total over all the ions that a collision gives, but leaves out excitation followed by autoionisation. Orbitals of like energies are listed together. Atoms beyond Ne have that basis uncontracted, and SBKJC core potentials, after Huo and Kim (Chem. Phys. Lett. 319, 576). Ionisation from those cores is left out.", "on_G₀W₀'s_levels": "The same sum, on ωB97X-D3(BJ)'s orbitals in that basis, with their binding energies from PySCF's G₀W₀ (density-fitted, by analytic continuation), and with no level moved. Each estimates a band of the photoelectron spectrum, without spin–orbit coupling, though beyond about 20 eV a real band often breaks up into satellites. Levels that DFT puts deeper than 40 eV only keep DFT's energies, and are marked so. A level's make-up is Löwdin's, in the free atoms' orbitals.", "dipole_and_polarisability": "ωB97M-V without its VV10 term, in PySCF, with all electrons in x2c-TZVPPall and diffuse functions. The polarisability is the electronic part alone, from the dipole in small static fields."}, "checks_against_measurements": ["On 13 measured peak cross sections of main-group molecules (etchants, CO2 and halides of Si, Ga, Ge and Sn), BEB on Hartree–Fock's levels is off by a mean of 1.54 Å² (20.6%), and it misses the limits that were set beforehand (20% in values, 50% in their differences, and 85% of those with the right sign). Its mean signed error is -9.8%, and its largest is 3.71 Å². Its differences between related molecules are 38% off, and 10 of the 11 that are clearly not zero have the right sign. On those 13, BEB on G₀W₀'s levels is off by 22.7%, and misses the limits too. On 7 more (alcohols, oxides of nitrogen and C2H2), which are too few to judge, the two are off by 12.5% and 20.6%, or 16.1% and 19.5% with a rough value for SiMe4.", "The rates, and the cross sections away from the peak, aren't checked.", "On 240 measured photoelectron bands up to 20 eV, of 50 small closed-shell molecules with no metal (matched in order), G₀W₀ is off by a mean of 0.24 eV (1.6%) and at most 1.0 eV, which passes the limit of 3% that was set beforehand. On 58 measured first bands of closed shells, many with heavy atoms, G₀W₀ is off by a mean of 0.15 eV (1.3%) and at most 0.5 eV, which passes the limit of 3% that was set beforehand. Radicals' aren't checked.", "On 16 measured polarisabilities (of hydrides, halides, three metallocenes and OsO4), ωB97M-V is off by a mean of 0.31 Å³ (3.6%), which passes the limit of 6% that was set beforehand, as do its trends. It had no case like this one, so this counts as unchecked."], "vertical_ionisation_energy_eV": {"ωB97M-V": 9.99, "PBE0-D3(BJ)": 9.79, "r²SCAN-D4": 9.69, "B2GP-PLYP-D3(BJ)": 10.05, "CCSD(T)": 10.22}, "Hartree–Fock_orbitals_[binding_eV,kinetic_eV,electrons]": [[10.0, 26.8, 2, "moved to the ionisation energy"], [10.6, 27.7, 2], [12.3, 28.1, 2], [14.9, 36.2, 2], [16.6, 31.6, 2], [20.2, 89.3, 2], [21.6, 300.7, 8], [21.8, 223.4, 2], [27.6, 41.9, 2], [106.2, 151.2, 6], [158.5, 79.2, 2], [305.2, 435.9, 4]], "BEB_cross_section_Å²": {"10 eV": 0.00166, "12 eV": 0.485, "15 eV": 1.51, "20 eV": 3.23, "30 eV": 5.65, "50 eV": 7.62, "70 eV": 8.05, "100 eV": 7.88, "200 eV": 6.48, "500 eV": 4.07, "1000 eV": 2.58}, "its_peak": {"eV": 75, "Å²": 8.06}, "BEB_rate_coefficient_for_Maxwellian_electrons_m³_per_s": {"kT = 2 eV": {"value": 2.5e-16, "with_the_methods'_highest_and_lowest_ionisation_energies": [2.3e-16, 2.8e-16]}, "kT = 3 eV": {"value": 1.9e-15, "with_the_methods'_highest_and_lowest_ionisation_energies": [1.8e-15, 2.1e-15]}, "kT = 5 eV": {"value": 1.2e-14, "with_the_methods'_highest_and_lowest_ionisation_energies": [1.2e-14, 1.2e-14]}, "kT = 10 eV": {"value": 5.8e-14, "with_the_methods'_highest_and_lowest_ionisation_energies": [5.7e-14, 6e-14]}}, "on_G₀W₀'s_levels": {"G₀W₀_levels_[binding_eV,kinetic_eV,electrons,make-up]": [[10.2, 30.0, 4, "73% C 2p, 22% H 1s"], [12.0, 37.8, 2, "45% H 1s, 36% Zn 4s"], [13.9, 44.9, 2, "61% C 2p, 26% H 1s"], [15.4, 57.1, 2, "60% C 2p, 24% H 1s"], [17.1, 297.6, 8, "98% Zn 3d"], [17.2, 227.7, 2, "75% Zn 3d"], [18.8, 61.8, 2, "30% C 2s, 27% H 1s"], [23.9, 42.0, 2, "67% C 2s"], [90.5, 150.6, 6, "100% Zn 3p", "DFT's"], [137.8, 78.8, 2, "99% Zn 3s", "DFT's"], [279.3, 435.5, 4, "99% C 1s", "DFT's"]], "BEB_cross_section_Å²": {"12 eV": 0.496, "15 eV": 1.55, "20 eV": 3.36, "30 eV": 5.97, "50 eV": 8.09, "70 eV": 8.61, "100 eV": 8.51, "200 eV": 7.13, "500 eV": 4.55, "1000 eV": 2.9}, "its_peak": {"eV": 78, "Å²": 8.64}, "BEB_rate_coefficient_for_Maxwellian_electrons_m³_per_s": {"kT = 2 eV": 2.5e-16, "kT = 3 eV": 2e-15, "kT = 5 eV": 1.2e-14, "kT = 10 eV": 6.2e-14}, "agreement": "Its first level, at 10.15 eV, is 2% above ωB97M-V's vertical ionisation energy. Its peak is 7% above that on Hartree–Fock's levels, and its rate at kT = 3 eV is 3% above theirs."}, "in_ωB97M-V": {"dipole_moment_D": 0.39, "mean_polarisability_Å³": 7.75}, "atoms_in_ωB97X-D3(BJ)_Å": "Zn 0.000 0.000 0.000; H -0.338 -0.326 1.465; C 1.507 1.169 -2.161; C 0.451 0.425 -1.827; H 1.752 1.402 -3.197; H 2.187 1.587 -1.421; H -0.156 0.062 -2.658", "run_times": ["ωB97X-D3(BJ) relaxations of a neutral species, with its vibrations, and its single points in four functionals and with spin–orbit coupling, and its ions at that structure, its Hartree–Fock orbitals and its dipole in small fields, in PySCF (7 atoms): 237 s on 4 vCPUs (AMD EPYC).", "ωB97X-D3(BJ) single points of a neutral and its cation, with the neutral's Hartree–Fock orbitals and G0W0 levels, in PySCF (7 atoms): 18 s on 4 vCPUs (AMD EPYC)."]}